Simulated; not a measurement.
{"formula": "HfF4", "space_group": "C2/c", "property": "elastic stiffness", "method": {"name": "r²SCAN, from the stresses under strains of about 1% with the atoms relaxed, at 0 K", "program": "dft", "known_error": "In our tests of r²SCAN on semiconductors and insulators without moments, the bulk modulus was typically 6% from the measured one (167 crystals), and the shear modulus 4%, mostly too high (57)."}, "notes": ["The constants are the independent ones, in Voigt's notation, with x along a and y in the plane of a and b.", "The first three moduli are a polycrystal's, as Hill's means of Reuss's and Voigt's bounds, and they give the sound speeds and the Debye temperature. The hydrostatic bulk modulus is a single crystal's, in the limit of zero pressure. The minimum conductivity is Cahill's estimate of what vibrations alone would carry in the same solid fully disordered, at high temperature, and isn't the crystal's.", "An elastically stable crystal can still have unstable vibrations.", "The values leave out spin–orbit coupling.", "The remaining notes are on the crystal's structure and ground state.", "A real form can lie above another if it is made at high pressure or temperature. DFT can also misrank two forms, as r²SCAN puts rutile above anatase, and hcp Co above bcc.", "The gap of a halide in r²SCAN is typically 25 to 35% too narrow, by our tests."], "values": {"bulk_modulus_GPa": 149, "shear_modulus_GPa": 87.0, "young_modulus_GPa": 218, "poisson_ratio": 0.26, "elastically_stable": true, "elastic_constants_GPa": {"C11": 294, "C12": 103, "C13": 79.3, "C22": 265, "C23": 115, "C33": 223, "C44": 106, "C55": 87.6, "C66": 90.7, "C15": -31.6, "C25": -8.3, "C35": -24.8, "C46": -2.7}, "density_g_per_cm3": 7.02, "hydrostatic_bulk_modulus_GPa": 145, "bulk_modulus_bounds_GPa": [145, 153], "shear_modulus_bounds_GPa": [84.8, 89.2], "universal_anisotropy_index": 0.32, "bulk_over_shear_modulus": 1.71, "young_moduli_along_x_y_z_GPa": [240, 190, 165], "linear_compressibilities_along_x_y_z_per_TPa": [2.19, 1.65, 3.06], "longitudinal_sound_speed_km_per_s": 6.14, "transverse_sound_speed_km_per_s": 3.52, "mean_sound_speed_km_per_s": 3.91, "debye_temperature_K": 508, "minimum_lattice_thermal_conductivity_W_per_m_K": 1.4}, "measured": ["Measured: density 7.1 g/cm³ (monoclinic, 298 K).", "Measured: density 7.13 g/cm³ (monoclinic)."], "structure": {"cell": {"a": 11.754, "b": 9.912, "c": 7.68, "beta": 126.14}, "sites": [["Hf", "4e", 0, 0.2142, 0.25], ["Hf", "8f", 0.2054, 0.4287, 0.8333], ["F", "4c", 0.25, 0.25, 0], ["F", "4e", 0, 0.6072, 0.25], ["F", "8f", 0.1094, 0.2921, 0.5751], ["F", "8f", 0.1171, 0.0536, 0.4555], ["F", "8f", 0.1183, 0.3796, 0.2826], ["F", "8f", 0.1233, 0.1535, 0.1504], ["F", "8f", 0.212, 0.4706, 0.1063]], "relaxed_in": "r²SCAN", "starting_structure": "a measured one from the Crystallography Open Database"}, "ground_state": {"method": "r²SCAN", "program": "dft", "energy_above_hull_meV_per_atom": 6, "magnetic_order": "none"}, "notes_on_the_results": {"notes": ["The remaining notes are on the crystal's structure and ground state.", "The crystal lies 6 meV per atom above another structure of this formula, one built by analogy with a form of ZrF₄, in space group P4_2/m."]}, "run_times": {"this_property": ["r²SCAN relaxation in a fixed cell for the elastic constants, 9 runs (30 atoms, 60 k-points): from 33 s (1 step) to 3.7 min (4 steps) on 4 vCPUs, summing to 16 min."]}}